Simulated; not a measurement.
{"material": "LaMo6S8", "space_group": "R-3 (148)", "method": "Plane-wave PAW DFT in our DFT code, on a perfect, fully ordered crystal, which may really be disordered, or stable only at another pressure or temperature. The main method, r²SCAN, relaxed it at 0 K within its space group, and searched its primitive cell for a lower electronic or magnetic state. Its Fermi surface is in r²SCAN, PBEsol, LAK (the meta-GGA of Lebeda, Aschebrock and Kümmel), HSE06 and r²SCAN with spin–orbit coupling, all from that structure and any moments, with no further search. Spin–orbit coupling is left out unless it's named. The interpolated bands were cut into sheets at a row of energies, for a thermal mean at 295 K, and Chambers's formula was summed over the electrons' semiclassical orbits on them, without magnetic breakdown. Except in any section on phonons, the scattering isn't calculated. Every state is assumed to have either the same mean free path λ or the same relaxation time, whose size then cancels from the weak-field Hall coefficient.", "definitions": "The Hall tensor R is that of E = (R B) × J, and is negative for electrons. Its mean is a third of its trace. The Hall density is 1/|eR|, from that mean, and counts the carriers only for a single round pocket. ρλ is the resistivity times an equal path, and its mean is that of the mean conductivity. The Hall mobility is the size of the mean R over the mean resistivity, so in an anisotropic metal it mixes directions. It's left out where the anisotropy is extreme, or puts it above the mobility for every choice of axes. The ballistic conductance is per area of the named plane. x lies along a, y in the plane of a and b, and z at right angles to both.", "tests": "Our tests, as shares of a Hall tensor's largest component (or of 0.5e-10 m³/C, if that is more), for assumed scattering: in the main method, finer meshes and sheets moved about 4,000 metals' tensors at 0 K by a median 0.3%, about one in 100 by over 10%, and the worst by 56%. Our own sum over the triangles stands in for the orbits where the usual sheets failed, where ρλ differs over tenfold between directions, or where the tensors at 0 and 295 K lie very far apart. In PBEsol, VASP with BoltzTraP2 repeated 131 cells of up to 8 atoms within a median 2.5% for equal paths and 5% for equal times, though a tenth were over about 20% off, and the worst 73%. The finer settings moved the mean transverse magnetoresistance at 100 T nm by a median 0.3% of itself and up to 20%, where it's over 0.001%. HSE06's k-mesh is twice as coarse as the others', and neither it nor the phonons' meshes were tested.", "lab_check": "Our Hall coefficients missed their lab check, which was fixed beforehand for equal paths. In 15 nonmagnetic compounds at room temperature, two of them silicides and none an aluminide, the main method's differed from the measured ones by a median 59%, with one sign wrong, and 5 of 14 elements' signs were wrong too. For equal times the compounds' differed by 57%, with no sign wrong. With the phonons' own scattering they differed by 39%, with no sign wrong, in the 14 that gave a value. Most of the measurements are of films or were read off figures, and three doubtful ones were left out. Other studies of three of our worst misses, which we looked for only afterwards, differ from those used by up to tenfold and lie nearer to ours, so these figures may overstate our errors up to twofold.", "series": ["Crystals in R-3 with 6 Mo, 2+6 S and 1 X in the primitive cell: Hall coefficients"], "doubts": ["Some of these results are doubtful; see the notes after them."], "with_the_phonons'_scattering": "Its phonons weren't calculated, so its stability is unchecked too.", "Hall_coefficient_at_295_K_for_assumed_scattering_1e-10_m3_C": {"r²SCAN": {"equal_mean_free_paths": {"field along a": 8.5, "field along c": 29.0, "mean": 15.3}, "equal_relaxation_times": {"field along a": 11.0, "field along c": 54.7, "mean": 25.6}}, "PBEsol": {"equal_mean_free_paths": {"field along a": 7.52, "field along c": 30.3, "mean": 15.1}, "equal_relaxation_times": {"field along a": 9.67, "field along c": 53.0, "mean": 24.1}}, "LAK": {"equal_mean_free_paths": {"field along a": 8.76, "field along c": 27.1, "mean": 14.9}, "equal_relaxation_times": {"field along a": 11.2, "field along c": 53.7, "mean": 25.4}}, "HSE06": {"equal_mean_free_paths": {"field along a": 10.3, "field along c": 26.7, "mean": 15.8}, "equal_relaxation_times": {"field along a": 12.7, "field along c": 58.6, "mean": 28.0}}, "r²SCAN with spin–orbit coupling": {"equal_mean_free_paths": {"field along a": 8.48, "field along c": 25.5, "mean": 14.2}, "equal_relaxation_times": {"field along a": 11.3, "field along c": 43.7, "mean": 22.1}}}, "its_mean_for_equal_paths": {"sign": "All 5 methods with a value have it positive, though they share that assumption.", "range_across_methods_1e-10_m3_C": 1.6, "as_percent_of_their_mean_size": 11.0}, "from_that_mean": {"r²SCAN": {"sign": "as of holes", "Hall_density_1e22_per_cm3": 0.407, "Hall_density_per_atom": 0.0767, "Hall_mobility_for_each_nm_of_path_cm2_V_s": 3.12}, "PBEsol": {"sign": "as of holes", "Hall_density_1e22_per_cm3": 0.413, "Hall_density_per_atom": 0.0779, "Hall_mobility_for_each_nm_of_path_cm2_V_s": 3.11}, "LAK": {"sign": "as of holes", "Hall_density_1e22_per_cm3": 0.42, "Hall_density_per_atom": 0.079, "Hall_mobility_for_each_nm_of_path_cm2_V_s": 2.99}, "HSE06": {"sign": "as of holes", "Hall_density_1e22_per_cm3": 0.396, "Hall_density_per_atom": 0.0746, "Hall_mobility_for_each_nm_of_path_cm2_V_s": 3.21}, "r²SCAN with spin–orbit coupling": {"sign": "as of holes", "Hall_density_1e22_per_cm3": 0.441, "Hall_density_per_atom": 0.083, "Hall_mobility_for_each_nm_of_path_cm2_V_s": 2.83}}, "by_band_in_r²SCAN_for_equal_paths": {"about": "The bands near the Fermi level, upwards in energy, but for those with next to no part. Two that a screw axis sticks together on a face of the zone count as one.", "bands": [{"percent_of_the_conductivity": 7.3, "part_of_the_mean_Hall_coefficient_1e-10_m3_C": 14.1}, {"percent_of_the_conductivity": 92.7, "part_of_the_mean_Hall_coefficient_1e-10_m3_C": 1.22}]}, "magnetoresistance": {"about": "The rise of the resistivity in a field, in % and to no finer than 0.001, for equal paths. It depends only on the field times the path. A mean is over fields and currents along x, y and z. These values have no lab check.", "transverse_mean": {"r²SCAN": {"100 T nm": 1.3, "1000 T nm": 35.0}, "PBEsol": {"100 T nm": 1.4, "1000 T nm": 37.0}, "LAK": {"100 T nm": 1.3, "1000 T nm": 34.0}, "HSE06": {"100 T nm": 1.3, "1000 T nm": 31.0}, "r²SCAN with spin–orbit coupling": {"100 T nm": 1.1, "1000 T nm": 33.0}}, "longitudinal_mean": {"r²SCAN": {"100 T nm": 0.55, "1000 T nm": 18.0}, "PBEsol": {"100 T nm": 0.59, "1000 T nm": 19.0}, "LAK": {"100 T nm": 0.55, "1000 T nm": 18.0}, "HSE06": {"100 T nm": 0.52, "1000 T nm": 17.0}, "r²SCAN with spin–orbit coupling": {"100 T nm": 0.48, "1000 T nm": 18.0}}, "in_r²SCAN_at_100_T_nm": {"field along x": {"current along x": 0.79, "current along y": 1.7, "current along z": 0.46}, "field along y": {"current along x": 1.7, "current along y": 0.78, "current along z": 0.46}, "field along z": {"current along x": 1.6, "current along y": 1.6, "current along z": 0.074}}}, "Fermi_surface": {"r²SCAN": {"rho_lambda_1e-16_ohm_m2": {"along a": 85.8, "along c": 26.4, "mean": 49.1}, "mean_speed_1e5_m_s": 1.66, "ballistic_conductance_1e15_S_m2": {"(0001)": 0.227, "(10-10)": 0.109, "(11-20)": 0.108, "(10-11)": 0.154}}, "PBEsol": {"rho_lambda_1e-16_ohm_m2": {"along a": 80.4, "along c": 27.1, "mean": 48.6}, "mean_speed_1e5_m_s": 1.68, "ballistic_conductance_1e15_S_m2": {"(0001)": 0.224, "(10-10)": 0.115, "(11-20)": 0.114, "(10-11)": 0.154}}, "LAK": {"rho_lambda_1e-16_ohm_m2": {"along a": 89.2, "along c": 26.4, "mean": 49.7}, "mean_speed_1e5_m_s": 1.57, "ballistic_conductance_1e15_S_m2": {"(0001)": 0.225, "(10-10)": 0.105, "(11-20)": 0.104, "(10-11)": 0.153}}, "HSE06": {"rho_lambda_1e-16_ohm_m2": {"along a": 92.8, "along c": 25.3, "mean": 49.1}, "mean_speed_1e5_m_s": 1.9, "ballistic_conductance_1e15_S_m2": {"(0001)": 0.232, "(10-10)": 0.103, "(11-20)": 0.102, "(10-11)": 0.156}}, "r²SCAN with spin–orbit coupling": {"rho_lambda_1e-16_ohm_m2": {"along a": 89.2, "along c": 26.6, "mean": 49.9}, "mean_speed_1e5_m_s": 1.61, "ballistic_conductance_1e15_S_m2": {"(0001)": 0.225, "(10-10)": 0.106, "(11-20)": 0.105, "(10-11)": 0.151}}}, "at_0_K": {"Hall_coefficient_1e-10_m3_C": {"r²SCAN": {"equal_mean_free_paths": {"field along a": 14.2, "field along c": 29.8, "mean": 19.4}, "equal_relaxation_times": {"field along a": 12.9, "field along c": 58.8, "mean": 28.2}}, "PBEsol": {"equal_mean_free_paths": {"field along a": 13.2, "field along c": 31.7, "mean": 19.4}, "equal_relaxation_times": {"field along a": 11.5, "field along c": 57.6, "mean": 26.9}}, "LAK": {"equal_mean_free_paths": {"field along a": 14.7, "field along c": 27.6, "mean": 19.0}, "equal_relaxation_times": {"field along a": 13.2, "field along c": 58.0, "mean": 28.1}}, "HSE06": {"equal_mean_free_paths": {"field along a": 15.0, "field along c": 27.3, "mean": 19.1}, "equal_relaxation_times": {"field along a": 14.5, "field along c": 62.8, "mean": 30.6}}, "r²SCAN with spin–orbit coupling": {"equal_mean_free_paths": {"field along a": 14.6, "field along c": 25.8, "mean": 18.3}, "equal_relaxation_times": {"field along a": 12.6, "field along c": 46.4, "mean": 23.9}}}, "largest_change_of_a_component_with_finer_meshes_and_sheets_in_r²SCAN": {"equal_mean_free_paths": {"1e-10_m3_C": 0.1, "percent_of_the_largest_component": 0.3}, "equal_relaxation_times": {"1e-10_m3_C": 0.31, "percent_of_the_largest_component": 0.5}}}, "copper_calculated_likewise": {"Hall_coefficient_at_295_K_1e-10_m3_C": {"with_the_phonons'_scattering": {"r²SCAN": -0.399, "PBEsol": -0.389, "RPBE": -0.477}, "equal_mean_free_paths": {"r²SCAN": -0.357, "PBEsol": -0.358, "LAK": -0.35, "HSE06": -0.375}, "equal_relaxation_times": {"r²SCAN": -0.452, "PBEsol": -0.453, "LAK": -0.444, "HSE06": -0.472}}, "transverse_magnetoresistance_at_100_T_nm_percent": {"r²SCAN": 0.027, "PBEsol": 0.027, "LAK": 0.027, "HSE06": 0.028}}, "structure_in_r²SCAN": {"conventional_cell": {"lengths_A": [9.2025, 9.2025, 11.5551], "angles_deg": [90.0, 90.0, 120.0]}, "primitive_vectors_A": [[4.6013, 2.6565, 3.8517], [-4.6013, 2.6565, 3.8517], [0.0, -5.3131, 3.8517]], "fractional_sites": [["La", 0.0, 0.0, 0.0], ["Mo", 0.42, 0.5625, 0.2313], ["Mo", 0.2313, 0.42, 0.5625], ["Mo", 0.5625, 0.2313, 0.42], ["Mo", 0.58, 0.4375, 0.7687], ["Mo", 0.7687, 0.58, 0.4375], ["Mo", 0.4375, 0.7687, 0.58], ["S", 0.2447, 0.2447, 0.2447], ["S", 0.7553, 0.7553, 0.7553], ["S", 0.2547, 0.6234, 0.8746], ["S", 0.8746, 0.2547, 0.6234], ["S", 0.6234, 0.8746, 0.2547], ["S", 0.7453, 0.3766, 0.1254], ["S", 0.1254, 0.7453, 0.3766], ["S", 0.3766, 0.1254, 0.7453]]}, "notes_on_the_results": {"doubts": ["In HSE06 the program warned of a possible lower state, with a gap or unpaired spins, though true metals can get that warning too. None was searched for.", "In r²SCAN its ρλ differs 3.2-fold between directions, so a polycrystal's Hall coefficient can lie far from this mean."]}, "run_times": ["r²SCAN relaxation of the crystal, with a search for lower electronic states, in our DFT code (15 atoms): 254 s on 32 vCPUs (AMD EPYC 9755).", "r²SCAN Fermi sheets at 295 K, with their orbits in a magnetic field, in our DFT code (15 atoms): 84 s on 16 vCPUs (AMD EPYC).", "r²SCAN Fermi sheets at 0 K, with their orbits in a magnetic field, in our DFT code, 2 runs (15 atoms): 17 to 55 s each on 16 vCPUs (AMD EPYC).", "PBEsol Fermi sheets at 295 K, with their orbits in a magnetic field, in our DFT code (15 atoms): 97 s on 16 vCPUs (AMD EPYC).", "PBEsol Fermi sheets at 0 K, with their orbits in a magnetic field, in our DFT code (15 atoms): 51 s on 16 vCPUs (Intel Xeon).", "LAK Fermi sheets at 295 K, with their orbits in a magnetic field, in our DFT code (15 atoms): 201 s on 16 vCPUs (Intel Xeon).", "LAK Fermi sheets at 0 K, with their orbits in a magnetic field, in our DFT code (15 atoms): 75 s on 16 vCPUs (Intel Xeon).", "HSE06 Fermi sheets at 295 K, with their orbits in a magnetic field, in our DFT code (15 atoms): 112 s on 16 vCPUs (Intel Xeon).", "HSE06 Fermi sheets at 0 K, with their orbits in a magnetic field, in our DFT code (15 atoms): 57 s on 16 vCPUs (AMD EPYC).", "r²SCAN with spin–orbit coupling Fermi sheets at 295 K, with their orbits in a magnetic field, in our DFT code (15 atoms): 177 s on 16 vCPUs (Intel Xeon).", "r²SCAN with spin–orbit coupling Fermi sheets at 0 K, with their orbits in a magnetic field, in our DFT code (15 atoms): 102 s on 16 vCPUs (AMD EPYC)."]}